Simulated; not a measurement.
{"property": "capture of carriers at a defect's level", "host": "3C-SiC", "formula": "SiC", "space_group": "F-43m", "defect": "Si on a site of C", "symbol": "Si_C", "level": "(+1/0)", "series": ["Capture at the levels of Si_C in 3C-SiC", "Capture at the (+1/0) level of Si_C in 3C-SiC, alone and with a neighbouring defect", "Capture at the (+1/0) level of defects on a site of C in 3C-SiC", "Capture at the (+1/0) level of Si on a group-IV site, in several hosts"], "method": "Every value is calculated by DFT, and not measured, in our plane-wave PAW DFT code. Each is under its method's name: the screened hybrid HSE06; DD-r²SCAN, which is r²SCAN with a share of 1/ε∞ = 0.153 of unscreened exact exchange; the middle-range hybrid HISS; or plain r²SCAN, whose gap is too narrow. The cell has 216 sites, on r²SCAN's lattice, with a shifted 2×2×2 k-mesh and smooth cutoffs centred on 390 eV (HSE06, DD-r²SCAN, HISS and r²SCAN). Each charge's start came from a search of many sites, shapes and spins in r²SCAN and HSE06. HSE06 relaxed those starts. To find two states that a downhill path joins, one charge's structure is then given the other charge and relaxed. Each method relaxed both states at those spins, and followed each along the line through the minima, with closed shells kept unpolarised. Lower electronic states were searched for at both minima's structures, and not at the other points. The points take a looser SCF tolerance than the default, which moved a test's energy by under 0.2 meV. Where the carrier leaves its orbital on the defect, the difference of the two curves is extended as a straight line. Levels have Kumagai and Oba's correction (Phys. Rev. B 89, 195205), and count from that method's own band edges. The ions beyond the cell are added, as a second vibration that a point charge displaces, to the relaxation energies, Huang–Rhys factors, light, barriers and cross-sections. Cross-sections follow Alkauskas, Yan and Van de Walle (Phys. Rev. B 90, 075202), on each method's anharmonic curves. All take HSE06's electron–phonon coupling with the bands within 26 meV of the edge, uncorrected for the cell's charge, and a point charge's Sommerfeld factor at HSE06's harmonic mean mass. That analysis is by our own code. There is no spin–orbit coupling, dispersion term, vibrational entropy or narrowing of the gap by vibrations.", "lab_check": {"result": "This kind missed most of the marks that were set before it was compared with measurements. Only its levels passed. The figures are HSE06's, mostly for Si, Ge and GaN, and no gate oxide or silicon nitride was checked.", "levels": "Passed in HSE06 and DD-r²SCAN, and missed in the other two. 55 of 57 were found, and missed by 0.13 eV on average (10% of the gap), and by up to 0.67. DD-r²SCAN's missed by 0.13, HISS's by 0.18 and r²SCAN's by 0.28. Differences within a host missed by 0.14 eV, which is 90% of their mean size, though those over 0.2 eV had the right sign in 93% of pairs. The only three in oxides (Ga₂O₃ and ZnO) were all about 0.4 eV too shallow (34 to 71% of their depth). HSE06's gaps of GaN and AlN are 8% too narrow, and the other hybrids' 5 to 16% too wide. Oxides' gaps may be further off.", "relaxation_energies": "Missed. 20 were too large by 0.17 eV on average (53% of the measured mean), as an offset and not a factor, and the other hybrids' were larger still. In GaN about 0.07 eV of that comes from how the measured ones are defined. Changes within a host were good to 28%, and those over 0.1 eV had the right sign in 96% of pairs. Ten phonon energies were 37% too low, largely as they leave out the ions beyond the cell.", "light": "Missed. All 16 energies were too low, by 0.45 eV on average (17%; DD-r²SCAN's missed by 12% and HISS's by 11%) and by up to 1.3 in ZnO, though changes over 0.2 eV within a host all had the right sign. Ten widths in GaN were within 11% on average, but their order was unreliable.", "cross_sections": "Missed badly. 30 of 44 got a value. The 16 that release under three times their relaxation energy were off by a median factor of 10, and by up to 10⁵. The other 14 were off by a median factor of about 6,000, and by up to 10¹⁰ or more, nearly all too low, as were all 7 at attractive centres.", "barriers": "Missed. The cross-sections' own had a value for only 11, which missed by 0.02 eV on average, or as much as their size. Of the 16 classical barriers on the curves, 8 were under 0.1 eV, and the rest were 0.12 to 2.3 eV. So a high barrier or a small cross-section here doesn't show that the real capture is slow."}, "known_error": "A random sample, of 69 levels of 25 defects, was repeated in HSE06 in a cell about twice as large, at one k-point. In gaps over 2 eV the levels moved by 0.3% of the gap on average, the relaxation energies by 1.5% of their mean and the barriers by 5% of theirs. In narrower gaps those were 1.3%, 7% and 27%, the last mostly in a few cases. Cross-sections typically moved under twofold, but at worst by over 10⁵ (in Ge). By the later, fuller set of those repeats, about one in nine distances between the minima, and one in seven Huang–Rhys factors, moved by 10% or more. Searching 26 crossings in all coordinates changed their barriers by about 20% of their mean, and lowered 5 by over 0.1 eV. In a small cell, VASP's HSE06 repeated 172 sums of the two relaxation energies to 0.3% of their mean in the wider gaps, and to 0.5% in the narrower. In one more it ended in another electronic state, and was 55% higher. A barrier that rests on an extended curve is rough. Searching 47 defects again, with three times the random moves, found a state that was over 0.1 eV lower at 5 of their 154 stable charges (3%), all in oxides.", "definitions": "Q is the mass-weighted distance along the straight line from the higher charge's minimum (x = 0) to the lower's (x = 1). A charge's relaxation energy is its energy at the other's structure above its own minimum. Its phonon energy is from the cell's curvature along Q about that minimum, and its Huang–Rhys factor counts the phonons in its relaxation. A barrier on the curves is the least classical energy at which the two states meet, with the carrier at its band's edge. Tunnelling or a crossing off the line can make a real activation energy far lower, and a repulsive centre's field adds to it. Marcus's is (released − λ)²/4λ, for the mean relaxation energy λ, where the two are within twofold. A capture is inverted if it releases more than the final charge's relaxation energy. Light's energies are vertical ones, between the level and that band's edge. They're given where they lie in the gap and both charges keep the carrier on the defect, and don't show that it glows. A width is at half height, for a Gaussian. It takes one vibration along the line for all those in the cell, and so is narrower than they would give wherever soft and stiff ones both take part. A cross-section is for direct capture by many phonons alone, into one final structure, and is the coefficient over √(3kT/m), with the density-of-states mass. It leaves out capture through excited or hydrogen-like states, other vibrations, Auger capture and light, so a real one can be far larger. The carrier is taken to be in its band, though many oxides trap holes by themselves. A host's atom between the sites, with an empty site beside it, has sometimes just swung aside by about 1 Å, with its bonds whole. A small v is a vacancy.", "notes_with_values_in_HSE06_unless_they_name_another_method": ["Some of these results are doubtful; see the notes after them."], "band_gap_eV": {"HSE06": 2.23, "DD-r²SCAN": 2.6, "HISS": 2.75, "r²SCAN": 1.72}, "level_above_valence_band_eV": {"HSE06": 0.34, "DD-r²SCAN": 0.47, "HISS": 0.49, "r²SCAN": 0.1}, "distance_between_the_minima_u½Å": {"HSE06": 0.71, "DD-r²SCAN": 0.7, "HISS": 0.77, "r²SCAN": 0.57}, "longest_move_of_an_atom_Å": {"HSE06": 0.05, "DD-r²SCAN": 0.05, "HISS": 0.06, "r²SCAN": 0.04}, "part_of_each_relaxation_energy_from_ions_beyond_the_cell_eV": 0.08, "states": [{"charge": 1, "net_spin_μB": 1, "structure_in_HSE06": "One Si lies on a 4-fold site of C, with 4 Si at 2.16 to 2.25 Å.", "relaxation_is_a_rough_one_from_an_extended_curve_in": "r²SCAN", "relaxation_energy_eV": {"HSE06": 0.3, "DD-r²SCAN": 0.3, "HISS": 0.39, "r²SCAN": 0.18}, "phonon_energy_meV": {"HSE06": 63, "DD-r²SCAN": 64, "HISS": 66, "r²SCAN": 53}, "Huang_Rhys_factor": {"HSE06": 4.2, "DD-r²SCAN": 4.2, "HISS": 5.3, "r²SCAN": 2.6}}, {"charge": 0, "net_spin_μB": 0, "structure_in_HSE06": "One Si lies on a 4-fold site of C, with 4 Si at 2.15 Å.", "relaxation_energy_eV": {"HSE06": 0.38, "DD-r²SCAN": 0.38, "HISS": 0.46, "r²SCAN": 0.25}, "phonon_energy_meV": {"HSE06": 72, "DD-r²SCAN": 73, "HISS": 76, "r²SCAN": 67}, "Huang_Rhys_factor": {"HSE06": 4.8, "DD-r²SCAN": 4.8, "HISS": 5.7, "r²SCAN": 3.2}}], "electron_capture": {"reaction": "Si_C(+1) + e⁻ → Si_C(0)", "centre": "attractive", "energy_released_eV": {"HSE06": 1.89, "DD-r²SCAN": 2.14, "HISS": 2.26, "r²SCAN": 1.62}, "Marcus's_barrier_eV": {"HSE06": 1.75, "DD-r²SCAN": 2.34, "HISS": 1.98, "r²SCAN": 2.28}, "emitted_light_eV": {"HSE06": 1.51, "DD-r²SCAN": 1.75, "HISS": 1.8, "r²SCAN": 1.37}, "its_width_at_0_K_eV": {"HSE06": 0.42, "DD-r²SCAN": 0.43, "HISS": 0.46, "r²SCAN": 0.36}, "absorbed_light_that_frees_the_carrier_eV": {"HSE06": 2.19, "DD-r²SCAN": 2.44, "HISS": 2.65}, "doubts_on_the_cross_section": "In HSE06 the capture releases over three times its relaxation energy, where one vibration gives far too little, and other routes usually take over. An attractive centre often captures much faster through its hydrogen-like states.", "direct_multiphonon_cross_section_at_300_K_cm²": {"HSE06": 1e-22, "DD-r²SCAN": 2.1e-24, "HISS": 4.2e-24, "r²SCAN": 1.5e-22}, "its_range_among_the_hybrids_in_decades": 1.7, "in_HSE06": {"coupling_eV_per_u½Å": 0.013, "coupling_taken_at": "Si_C(+1)", "Sommerfeld_factor_at_300_K": 8.8, "coefficient_at_300_K_cm³_per_s": 2.1e-15, "cross_section_cm²": {"150 K": 7.9e-23, "450 K": 3e-22}, "its_activation_energy_near_300_K_eV": 0.04}}, "hole_capture": {"reaction": "Si_C(0) + h⁺ → Si_C(+1)", "centre": "neutral", "energy_released_eV": {"HSE06": 0.34, "DD-r²SCAN": 0.47, "HISS": 0.49, "r²SCAN": 0.1}, "barrier_rests_on_an_extended_curve_in": "HSE06, DD-r²SCAN, HISS and r²SCAN", "barrier_on_the_curves_eV": {"HSE06": 0.0, "DD-r²SCAN": 0.02, "HISS": 0.01, "r²SCAN": 0.01}, "Marcus's_barrier_eV": {"HSE06": 0.0, "DD-r²SCAN": 0.01, "HISS": 0.0, "r²SCAN": 0.02}, "emitted_light_eV": {"DD-r²SCAN": 0.16, "HISS": 0.1}, "absorbed_light_that_frees_the_carrier_eV": {"HSE06": 0.72, "DD-r²SCAN": 0.85, "HISS": 0.95, "r²SCAN": 0.35}, "direct_multiphonon_cross_section_at_300_K_cm²": {"HSE06": 2.1e-14, "DD-r²SCAN": 1.7e-14, "HISS": 2.1e-14, "r²SCAN": 1.4e-14}, "its_range_among_the_hybrids_in_decades": 0.1, "in_HSE06": {"coupling_eV_per_u½Å": 0.083, "coupling_taken_at": "Si_C(+1)", "Sommerfeld_factor_at_300_K": 1.0, "coefficient_at_300_K_cm³_per_s": 1.8e-07, "cross_section_cm²": {"150 K": 3e-14, "450 K": 1.6e-14}, "its_activation_energy_near_300_K_eV": -0.02}}, "agreement_between_methods": {"the_level_lies": {"in the gap's lower half": "HSE06, DD-r²SCAN, HISS and r²SCAN"}, "the_lower_barrier_on_the_curves_is": {"the hole's": "HSE06, DD-r²SCAN, HISS and r²SCAN"}, "the_electron's_capture_is": {"inverted": "HSE06, DD-r²SCAN, HISS and r²SCAN"}, "the_hole's_capture_is": {"inverted": "HSE06, DD-r²SCAN and HISS", "not inverted": "r²SCAN"}, "range_of_λ_among_the_hybrids_as_percent_of_its_mean": 23}, "atoms_in_HSE06": {"orbital_that_takes_the_carrier": "By Löwdin's projections at x = 0.5 and one k-point, which can make like atoms differ, it has 26% on Si1 (mostly p), 14% on Si5 (mostly p), 6% on C1 (mostly p), 6% on C2 (mostly p) and 6% on C3 (mostly p), and 5% on the half of the atoms that is furthest from the defect.", "bonds_and_near_distances_that_change_most_Å_from_+1_to_0": ["Si5–Si1 2.252 → 2.152", "Si6–C1 1.904 → 1.864", "Si7–C2 1.904 → 1.864", "Si8–C3 1.904 → 1.864", "C3–Si5 1.848 → 1.876", "C2–Si5 1.848 → 1.876"], "columns": "atom | place at x = 0, in Å from the defect's middle | move to x = 1, in Å | moments at x = 0 and 1, in μB", "nearest_atoms": ["Si1 | 0.00 0.00 0.00 | -0.03 0.03 0.03 | 0.23 0.00", "Si2 | 1.22 -1.22 1.31 | 0.00 0.00 -0.04 | 0.02 0.00", "Si3 | -1.31 -1.22 -1.22 | 0.04 0.00 0.00 | 0.03 0.00", "Si4 | 1.22 1.31 -1.22 | 0.00 -0.04 0.00 | 0.03 0.00", "Si5 | -1.30 1.30 1.30 | 0.03 -0.03 -0.03 | 0.15 0.00", "C1 | -2.24 0.01 2.24 | -0.03 0.01 0.03 | 0.06 0.00", "C2 | -0.01 2.24 2.24 | -0.01 0.03 0.03 | 0.06 0.00", "C3 | -2.24 2.24 0.01 | -0.03 0.03 0.01 | 0.06 0.00", "Si6 | -3.33 1.12 3.33 | 0.00 0.00 0.00 | 0.02 0.00", "Si7 | -1.12 3.33 3.33 | 0.00 0.00 0.00 | 0.02 0.00", "Si8 | -3.33 3.33 1.12 | 0.00 0.00 0.00 | 0.02 0.00"]}, "curves_in_HSE06": {"columns": "x | Q in u½Å | the cell's energy in eV above its own minimum, of Si_C(+1) | of Si_C(0). Brackets mark a point that the curve leaves out, as one charge's electrons are changing their state there or before it, and a dash one that wasn't obtained.", "points": ["-3.42 | -2.43 | 2.580 | (4.675)", "-2.47 | -1.76 | 1.388 | 3.127", "-1.60 | -1.13 | 0.593 | 1.848", "-0.77 | -0.54 | 0.138 | 0.894", "0.00 | 0.00 | 0.000 | 0.298", "0.25 | 0.18 | 0.015 | 0.170", "0.50 | 0.36 | 0.060 | 0.076", "0.75 | 0.53 | 0.134 | 0.019", "1.00 | 0.71 | (0.224) | 0.000", "1.68 | 1.19 | (0.465) | 0.147", "2.35 | 1.67 | – | 0.613", "3.02 | 2.15 | – | 1.414", "3.70 | 2.63 | – | 2.616"]}, "host_crystal": {"primitive_cell_Å": ["2.1783 -2.1783 0.0000", "-2.1783 0.0000 -2.1783", "2.1783 2.1783 0.0000"], "supercell_matrix": [[-3, 0, 3], [-3, 0, -3], [-3, -6, -3]], "nearest_image_Å": 13.1, "means_over_directions_in_r²SCAN": {"optical_permittivity": 6.55, "static_permittivity": 9.86, "mean_longitudinal_optical_phonon_meV": 121}, "masses_of_one_band_and_valley_in_HSE06": {"electron": {"density_of_states": 0.32, "harmonic_mean": 0.28}, "hole": {"density_of_states": 1.7, "harmonic_mean": 0.46}}}, "notes_on_the_results": {"notes_with_values_in_HSE06_unless_they_name_another_method": ["In HSE06 and DD-r²SCAN the carrier changes its orbital on the defect between the minima. The curves keep to one orbital, so barriers beyond that change are less sure."]}, "run_times": ["HSE06 relaxation and search for lower electronic states in our DFT code, 3 runs (216 atoms): 25 to 44 s each on one H100.", "HSE06 in our DFT code: both charges' relaxations, the points of both curves, and the searches for lower electronic states (216 atoms): 255 s on one H100.", "HSE06 relaxation of the perfect supercell, and band edges in the primitive cell, in our DFT code (216 atoms): 14 s on one H200.", "HSE06 electron–phonon couplings with the band edges in our DFT code (216 atoms): 103 s on one H100.", "DD-r²SCAN in our DFT code: both charges' relaxations, the points of both curves, and the searches for lower electronic states (216 atoms): 340 s on one H100.", "DD-r²SCAN relaxation of the perfect supercell, and band edges in the primitive cell, in our DFT code (216 atoms): 19 s on one H200.", "HISS in our DFT code: both charges' relaxations, the points of both curves, and the searches for lower electronic states (216 atoms): 301 s on one H100.", "HISS relaxation of the perfect supercell, and band edges in the primitive cell, in our DFT code (216 atoms): 27 s on one H200.", "r²SCAN in our DFT code: both charges' relaxations, the points of both curves, and the searches for lower electronic states (216 atoms): 1,704 s on 32 vCPUs (Intel Xeon 6975P-C).", "r²SCAN relaxation of the perfect supercell, and band edges in the primitive cell, in our DFT code (216 atoms): 22 s on 32 vCPUs (AMD EPYC)."]}